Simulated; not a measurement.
{"formula": "MnScSe3", "space_group": "R-3", "property": "magnetocrystalline anisotropy and orbital moments", "method": {"name": "r²SCAN with spin–orbit coupling, in the projected form, by second variation, summed by tetrahedra", "program": "dft", "known_error": "On 20 ferromagnetic metals in our tests, given their measured structures and orders, it had the measured easy direction for 16 and the anisotropy constant within a factor of two for 10, but another order can reverse its sign. r²SCAN has no unique form for spins that can tilt. On 60 random magnets with small cells, in the DFT code but with smearing, older PAW data and coarser k-meshes, the spin–orbit part in its multicollinear form, which we trust less, differed from the projected form's by a median of 21%, and had the other sign for 6. In the projected form, second variation came within 10% of self-consistent runs for 56 of the 58 of those that had both."}, "notes": ["The anisotropy is for 0 K, and includes the dipolar energy. We haven't tested the orbital moments against measurements.", "The remaining notes are on the crystal's structure and ground state.", "Without a U, r²SCAN can turn an insulating sulfide or selenide with moments into a metal, as r²SCAN did GaV₄S₈ in our tests, though most such metals had no gap in HSE06 either.", "r²SCAN can give a metal moments that are too large, or that the real one lacks, and can choose the wrong order."], "caution": "The crystal's structure or ground state is in some doubt; see the notes after the results.", "structure": {"cell": {"a": 6.615, "c": 17.918}, "sites": [["Mn", "6c", 0, 0, 0.1579], ["Sc", "6c", 0, 0, 0.3442], ["Se", "18f", 0.0146, 0.3583, 0.419]], "relaxed_in": "r²SCAN", "starting_structure": "a calculated one from the Alexandria database"}, "values": {"anisotropy_constant_MJ_per_m3": -0.38, "anisotropy_energy_meV_per_magnetic_atom": -0.27, "easy_plane_at_right_angles_to": "c", "direction_is_clear_of_the_k_point_error": true, "field_that_turns_it_out_of_the_plane_T": 2.3, "spin_magnetisation_T": 0.41, "orbital_moments_μB": {"spins along c": {"Mn": 0.02, "Sc": -0.002, "Se": 0.014}, "spins along a": {"Mn": 0.022, "Sc": -0.002, "Se": 0.015}}}, "ground_state": {"method": "r²SCAN", "program": "dft", "energy_above_hull_meV_per_atom": 96, "magnetic_order": "ferromagnetic"}, "notes_on_the_results": {"notes": ["Spin–orbit coupling is added to the collinear state by second variation. In r²SCAN the spin moments within atomic spheres are Mn 3.97, Sc 0.10, Se −0.09 μB.", "The spins lie in the plane at right angles to c. Along c they cost 0.271 meV per magnetic atom more, so K = −0.383 MJ/m³, to within about 0.020 from the k-points and how they are summed.", "In meV per magnetic atom, the energy along a less that along c is made of −0.228 from spin–orbit coupling in second variation with smearing, −0.016 from removing the smearing and −0.027 from the dipolar fields between the atoms (without a sample's shape). Half the change in each element's spin–orbit energy is Mn −0.009, Sc −0.005, Se −0.193. That splits what two elements cause together equally between them, and would add up to the first part if second order were exact.", "Orbital moments are means over a site's atoms, projected on orthogonalised (Löwdin) atomic orbitals, in second variation, and positive where parallel to the atom's spin.", "As a magnet it has no easy axis, and so no magnetic hardness.", "The dipolar part is summed over the spin density of the run without spin–orbit coupling. It leaves out each atom's field on itself, taking an atom to be all the points that lie nearest to it.", "In its projected form, r²SCAN sees the spin density only along the direction that is being tested, so a tilt of the spins away from that direction has no exchange field.", "The finest k-mesh has 1,728 points. The directions' energies are summed on it by tetrahedra, which have no smearing but converge more slowly with the k-mesh. The density, the spin and orbital moments and the elements' shares have a Gaussian smearing of 0.1 eV. The PAW data and the cutoff, of 528 eV, are the defaults of the DFT code.", "The remaining notes are on the crystal's structure and ground state.", "The Mn ions lie on a symmetry axis and, by a rough count from the net moment, may have their d level partly filled, and no run started from a Jahn–Teller distortion that alternates from ion to ion. So r²SCAN could have missed a gap that needs such a distortion, or an order of the orbitals or charges."]}, "run_times": {"this_property": ["r²SCAN single point (10 atoms, 6×6×6 k-mesh, spin-polarised): 16 s on 8 vCPUs (Intel Xeon).", "NumPy and SciPy, dipolar sum over the spin density: 6 s on 8 vCPUs (Intel Xeon).", "r²SCAN single point with force-theorem magnetic anisotropy, continued from the converged state (10 atoms, 6×6×6 k-mesh, 12×12×12 k-mesh for the non-self-consistent bands, spin-polarised): 2.4 min on 8 vCPUs (Intel Xeon).", "Together these used 22 vCPU-minutes."]}}